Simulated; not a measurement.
{"formula": "Cs3PdCl5", "space_group": "P4/mbm", "property": "relaxed structure and formation energy", "method": {"name": "r²SCAN+rVV10", "program": "dft"}, "notes": ["A learned potential took the relaxation's first steps, and DFT finished it. No distortion of lower symmetry was looked for, except any that an order of spins or orbitals brings, so the crystal may be unstable against one.", "The hull is built from a list of measured and predicted phases of these elements, in the same method. Most of those were relaxed by a learned potential and then loosely by DFT, which in a few left the potential's cell as it was.", "In our tests the cohesive energies of 22 transition metals missed by 0.4 eV per atom on average, and a compound carries its elements' errors in proportion.", "A label such as Cs1 counts that element's sites, in the structure's order.", "The formation energy is relative to bcc Cs, fcc Pd (ferromagnetic in r²SCAN+rVV10, unlike the real metal; the moments lower that metal by about 10 meV per Pd atom) and Cl₂ molecules.", "Our list of phases has no other structure of this formula, so none was compared.", "In our tests on compounds of Rh, Ir, Pd, Pt or Au with oxygen or a halogen, the gap in r²SCAN+rVV10 was typically 30 to 50% narrower than HSE06's, which may itself be too wide."], "values": {"formation_energy_eV_per_atom": -1.829, "energy_above_hull_meV_per_atom": 12, "cohesive_energy_eV_per_atom": 3.31, "band_gap_eV": 2.19, "gap_is_direct": false, "least_direct_gap_eV": 2.23, "density_g_per_cm3": 3.71, "volume_Å3_per_atom": 33.9, "magnetic_order": "none", "dimensions_of_bonding": 3, "is_polar": false, "nearest_neighbours_Å": {"Pd–Cl": 2.31, "Cs–Cl": 3.32}, "neighbours": {"Cs1": "10 Cl (8 at 3.82 and 2 at 3.86 Å)", "Cs2": "8 Cl (2 at 3.32, 2 at 3.40 and 4 at 3.50 Å)", "Pd": "4 Cl at 2.31 Å [PdCl₄ square]", "Cl1": "6 Cs (4 at 3.32 and 2 at 3.86 Å)", "Cl2": "1 Pd at 2.31 Å and 5 Cs (1 at 3.40, 2 at 3.50 and 2 at 3.82 Å)"}, "lowest_mixture_of_other_formulas": [{"formula": "CsPdCl3", "space_group": "Pm-3m", "share_of_atoms": 0.556, "formation_energy_eV_per_atom": -1.44, "structure_is_from": "the Materials Project"}, {"formula": "CsCl", "space_group": "Pm-3m", "share_of_atoms": 0.444, "formation_energy_eV_per_atom": -2.341, "structure_is_from": "the Materials Project"}], "energy_above_that_mixture_meV_per_atom": 12}, "structure": {"cell": {"a": 8.893, "c": 7.716}, "sites": [["Cs", "2a", 0, 0, 0], ["Cs", "4h", 0.1654, 0.6654, 0.5], ["Pd", "2d", 0, 0.5, 0], ["Cl", "2b", 0, 0, 0.5], ["Cl", "8k", 0.3671, 0.8671, 0.2065]], "relaxed_in": "r²SCAN+rVV10", "before_relaxation": {"source": "a calculated one from the Alexandria database", "space_group": "P4/mbm", "cell": {"a": 9.278, "c": 7.815}, "sites": [["Cs", "2a", 0, 0, 0], ["Cs", "4h", 0.171, 0.671, 0.5], ["Pd", "2d", 0, 0.5, 0], ["Cl", "2b", 0, 0, 0.5], ["Cl", "8k", 0.3728, 0.8728, 0.2077]]}}, "notes_on_the_results": {"notes": ["The relaxed crystal is itself among the listed phases, one from Alexandria.", "No moments survive from a start with parallel spins.", "The band gap is indirect, from M to R. The least direct gap lies at a point near k = (0.18, 0.18, 0.43). Here k is in the reciprocal axes of the conventional cell."], "on_the_method": {"known_error": "On compounds with a large volume per atom in our tests, it missed measured formation enthalpies by 0.06 eV per atom and volumes by 1.7% on average. Its competing phases and elements may have used any of our builds. Put on one zero, their energies agreed within 0.13 meV per atom in nine of ten, but about one magnetic run in fifty ended in another state."}}, "run_times": {"relaxation_and_ground_state": ["The learned potential PET-MAD, first guess at the structure, which DFT may not use (18 atoms): 8 s on 4 vCPUs (Intel Xeon).", "r²SCAN+rVV10 single point, 2 runs (18 atoms): 12 s (3×3×3 k-mesh, spin-polarised) and 13 s (72 k-points) on 4 vCPUs (AMD EPYC).", "r²SCAN+rVV10 relaxation (18 atoms, 3×3×3 k-mesh, 6 steps): 9 s on 16 vCPUs (AMD EPYC).", "r²SCAN+rVV10 single point with band energies, 3 runs (18 atoms, 3×3×3 k-mesh): from 5 s to 7 s (both of those: bands at 29 k-points) on 16 vCPUs (AMD EPYC), summing to 17 s.", "Together these used 9.1 vCPU-minutes."]}}